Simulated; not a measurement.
{"formula": "Ba3CoN2F", "space_group": "P4/mmm", "property": "magnetic moments under pressure", "method": {"name": "r²SCAN, from cells of slightly less and more volume with the shape and atoms relaxed, at 0 K", "program": "dft", "known_error": "In our tests of r²SCAN on three strongly magnetic metals, the net moment's fall with pressure was within 12% of the measured one in two of them, but three times too small in YFe₂, and in 29 crystals whose d ln m/d ln V was 1 or more, another meta-GGA found no magnetic order in half, and typically differed by a factor of two in the rest."}, "notes": ["The remaining notes are on the crystal's structure and ground state.", "A non-collinear magnetic order, of which none was calculated, may be lower.", "r²SCAN can give a metal moments that are too large, or that the real one lacks, and can choose the wrong order."], "caution": "The crystal's structure or ground state is in some doubt; see the notes after the results.", "structure": {"cell": {"a": 4.079, "c": 9.003}, "sites": [["Ba", "1a", 0, 0, 0], ["Ba", "2h", 0.5, 0.5, 0.3082], ["Co", "1b", 0, 0, 0.5], ["N", "2g", 0, 0, 0.3003], ["F", "1c", 0.5, 0.5, 0]], "relaxed_in": "r²SCAN", "starting_structure": "a calculated one, made by putting other elements into a structure from the Materials Project or the Crystallography Open Database and relaxing it with the learned potential PET-OMat"}, "values": {"log_moment_slope_with_log_volume": 0.27, "hydrostatic_bulk_modulus_GPa": 62.8}, "ground_state": {"method": "r²SCAN", "program": "dft", "energy_above_hull_meV_per_atom": 84, "magnetic_order": "antiferromagnetic"}, "notes_on_the_results": {"notes": ["With 2% less and more volume (steps of 0.02 in ln V), and the shape and atoms relaxed, in the same magnetic order, the pressure changes by +1.31 and −1.20 GPa, which is a bulk modulus of 62.8 GPa. Each 1% of volume changes a by 0.38% and c by 0.24%.", "The integral of the spin density's size, which is 0.39 μB per atom, changes by −0.55% when squeezed and by +0.53% when stretched, so d ln m/d ln V is 0.27.", "The remaining notes are on the crystal's structure and ground state.", "Without a U, r²SCAN may turn an insulating nitride with moments into a metal: in our tests HSE06 opened a gap of over 0.3 eV in 12 of 40 such metals."]}, "run_times": {"this_property": ["r²SCAN relaxation in a fixed cell, 5 runs (14 atoms, 288 k-points, spin-polarised): from 19 s (3 steps) to 30 s (4 steps) on 16 vCPUs (AMD EPYC), summing to 2.1 min."]}}